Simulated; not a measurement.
{"formula": "Sr3Ti2VO9", "space_group": "C2/m", "property": "altermagnetism and spin splitting", "method": {"name": "r²SCAN+U (U = 1.4 eV on Ti and 1 eV on V)", "program": "dft", "known_error": "Its classing of a given order agreed with a second analysis for all 137 antiferromagnets in our tests, so it is as sure as the calculated order and structure."}, "notes": ["These values belong to the calculated collinear order, which may well not be the real one, and another order would have others.", "In the calculated order, spins are opposed in half of the V–V pairs at 5.50 Å and in all at 5.53 Å. The real crystal's pattern can be another.", "The remaining notes are on the crystal's structure and ground state.", "r²SCAN+U can choose the wrong magnetic order, or give one to a crystal that really has none.", "A U can give moments to a compound with one d electron that really has none, as it does the metal SrVO₃, and VO₂, whose ions really pair.", "With a U, an order of the d orbitals can distort a crystal far more than it really does."], "structure": {"cell": {"a": 9.503, "b": 5.532, "c": 6.745, "beta": 90.78}, "sites": [["Sr", "2a", 0, 0, 0], ["Sr", "4i", 0.3334, 0, 0.334], ["Ti", "4i", 0.3347, 0, 0.8319], ["V", "2c", 0, 0, 0.5], ["O", "2b", 0, 0.5, 0], ["O", "4e", 0.25, 0.25, 0], ["O", "4i", 0.1558, 0, 0.6672], ["O", "8j", 0.089, 0.2518, 0.3361]], "relaxed_in": "r²SCAN+U (U = 1.4 eV on Ti and 1 eV on V)", "starting_structure": "a calculated one from the Alexandria database"}, "values": {"is_altermagnet": false, "largest_spin_moment_within_a_sphere_μB": 0.75}, "ground_state": {"method": "r²SCAN+U", "program": "dft", "energy_above_hull_meV_per_atom": 3, "magnetic_order": "antiferromagnetic"}, "notes_on_the_results": {"notes": ["It isn't an altermagnet, since a translation takes one spin's atoms to the other's, which makes the two spins' bands the same at every k-point. None of the orders that were searched is one.", "The remaining notes are on the crystal's structure and ground state.", "The crystal's relaxation began in space group P-3m1 with 15 atoms in the primitive cell, and didn't keep that symmetry."]}}